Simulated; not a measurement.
{"material": "amorphous Al₇₅Zr₂₀Ti₅ oxide", "nominal_atomic_percent": {"Al": 28.57, "O": 61.9, "Ti": 1.9, "Zr": 7.62}, "how_its_cells_were_made": "The learned potential PET-MAD-S 1.6 cooled 6 melts of about 98 atoms (starting temperature 3000 to 3800 K) at 67 to 83 K/ps, with its pressure corrected to DFT's, to 45% of their starting temperature, and then to 300 K in a few ps. VASP, in r²SCAN+rVV10 without spin, then relaxed each glass's atoms and volume at 0 K. Springs kept the hot anions from pairing. So fast a quench leaves more disorder than a real glass has, and the composition may really crystallise or unmix.", "cell": "Number 1 of 6. One cell's values scatter about the glass's.", "atoms_in_the_cell": {"Al": 28, "O": 62, "Ti": 2, "Zr": 8}, "structure": {"method": "A learned potential's quench, last relaxed in r²SCAN+rVV10 by our DFT code.", "cubic_cell_side_angstrom": 10.433, "positions_angstrom": {"Al": [[1.89, 4.25, 0.73], [5.85, 0.62, 9.84], [7.86, 6.05, 7.1], [2.24, 9.47, 4.41], [1.43, 1.95, 8.98], [6.91, 9.28, 7.15], [3.74, 3.64, 3.11], [7.29, 8.92, 3.85], [9.11, 7.86, 8.8], [3.67, 0.05, 7.13], [4.45, 3.08, 0.13], [3.16, 0.14, 0.32], [4.49, 5.9, 0.72], [9.91, 8.76, 2.66], [6.09, 5.63, 4.6], [1.49, 7.7, 6.93], [7.99, 9.64, 0.81], [9.86, 6.14, 0.62], [8.54, 4.16, 2.85], [6.93, 5.32, 9.96], [3.84, 8.57, 8.93], [7.33, 6.53, 2.31], [9.26, 1.55, 1.03], [1.18, 9.56, 8.94], [4.79, 8.29, 5.67], [3.45, 6.45, 3.68], [5.14, 10.25, 1.86], [4.32, 2.44, 7.81]], "O": [[8.7, 6.46, 9.77], [7.41, 5.14, 5.7], [4.4, 4.11, 1.58], [7.75, 1.09, 0.17], [8.04, 8.32, 2.11], [2.71, 6.46, 7.5], [8.95, 9.61, 4.18], [9.87, 2.0, 5.41], [4.95, 8.79, 7.41], [1.3, 8.91, 2.98], [1.06, 8.92, 5.69], [6.56, 7.23, 3.8], [0.16, 7.61, 1.18], [5.33, 2.27, 9.22], [3.36, 7.86, 4.69], [9.41, 2.68, 2.37], [1.78, 3.75, 5.1], [7.03, 2.37, 5.1], [6.18, 10.28, 3.24], [0.26, 4.68, 0.08], [2.6, 5.84, 0.54], [4.34, 5.02, 4.14], [4.24, 10.26, 9.34], [2.53, 9.16, 7.72], [8.89, 5.62, 1.95], [1.77, 6.15, 3.22], [5.04, 4.71, 9.79], [9.71, 7.27, 3.85], [6.79, 10.41, 8.5], [6.36, 9.24, 5.44], [10.06, 2.1, 9.92], [4.59, 1.3, 0.92], [8.43, 10.26, 6.78], [4.28, 2.15, 3.82], [0.27, 0.39, 7.93], [6.2, 9.66, 0.61], [0.79, 6.23, 6.04], [5.3, 6.57, 6.05], [3.86, 4.07, 7.3], [2.79, 1.53, 7.77], [0.34, 8.04, 8.29], [1.33, 0.7, 4.3], [8.9, 9.3, 9.72], [9.22, 4.97, 7.5], [3.73, 10.1, 5.34], [5.05, 1.23, 6.78], [4.07, 7.01, 2.14], [0.84, 3.42, 8.08], [9.66, 4.32, 4.28], [9.49, 10.34, 1.65], [6.67, 5.63, 8.26], [1.61, 0.53, 10.06], [4.53, 7.13, 9.58], [2.36, 8.66, 10.09], [8.03, 3.97, 10.17], [2.65, 3.02, 10.1], [6.95, 4.8, 3.2], [3.5, 9.64, 1.79], [8.45, 2.61, 7.87], [7.98, 7.78, 7.41], [6.33, 6.23, 0.9], [1.99, 3.44, 2.4]], "Ti": [[9.45, 3.89, 9.1], [0.28, 5.97, 4.28]], "Zr": [[2.22, 7.79, 1.48], [0.73, 2.55, 3.86], [5.52, 1.1, 4.82], [8.72, 0.76, 8.64], [8.47, 3.35, 6.0], [10.08, 10.4, 5.67], [4.67, 5.87, 7.97], [1.87, 4.58, 6.86]]}}, "density": {"method": "The volume that VASP's r²SCAN+rVV10 gave after the learned potential's quench.", "known_error": "It was 4% from the measured density (root mean square) in 45 oxide glasses and dense films.", "g_per_cm3": 3.76}, "thermal_conductivity": {"method": "Calculated by the harmonic theory of Allen and Feldman, in r²SCAN+rVV10 without spin, by our plane-wave PAW DFT code. That relaxed the cell's atoms again at its volume, to 0.003 eV/Å, and found its force constants by perturbation theory, at 500 eV and Γ. They were interpolated to 4×4×4 wavevectors, with the long-ranged forces of the Born charges. A mode's diffusivity sums its couplings to the others by the heat flux, and we gave that sum's delta function a Gaussian's standard deviation of 1.4 meV, which is four spacings of the lower half of the modes. The modes have Bose–Einstein statistics, and the structure is frozen at every temperature. Anharmonicity, the long free paths of sound waves, any electrons' heat and a film's interfaces are left out.", "known_error": "It usually reads low, and it failed its check on films. For about 55 bulk oxide glasses at room temperature, it gave a median 0.8 of the measured value, and 0.65 to 1.1 for eight in ten. About a quarter of those were measured as diffusivities, which we multiplied by our own heat capacities. For 19 oxide and nitride films the median was 0.8 too, but that range was 0.5 to 1.6, and it predicted the changes between one laboratory's films no better than assuming none. In–Zn and In–Ga–Zn oxides read 0.45 to 0.75, and no oxide of Hf or Zr could be checked. Other temperatures are nearly unchecked, and the cold values can be much lower still, as Si₃N₄'s was at 100 K.", "at_300_k_w_per_m_k": 1.22, "along_x_y_and_z_at_300_k_w_per_m_k": [1.19, 1.3, 1.17], "by_temperature_w_per_m_k": {"100 K": 0.486, "150 K": 0.75, "200 K": 0.955, "250 K": 1.11, "300 K": 1.22, "400 K": 1.37, "500 K": 1.46, "600 K": 1.51}}, "dielectric_response": {"method": "Perturbation theory in r²SCAN+rVV10 by our DFT code, on a shifted 2×2×2 mesh, with the ions' part from the harmonic modes at Γ. One soft mode can dominate that part in a cell.", "known_error": "These weren't themselves checked against measurements. In 356 oxide cells both constants were a median 2% above those of a method in VASP, whose static constant erred by about 25% against measured oxides. That one was 1.6 to 1.8 times too high for five of nine films with much La or Zr, and only 0.4 to 0.6 of the four highest measured constants, those of Nb₂O₅, SrTa₂O₆, LaLuO₃ and a bismuth borate.", "electronic_dielectric_constant": 3.32, "static_dielectric_constant": 11.1, "mean_born_charges_e": {"Al": 2.9, "O": -2.04, "Ti": 4.04, "Zr": 4.62}}, "run_times": ["r²SCAN+rVV10 relaxation, perturbation theory with a field and Allen–Feldman sums in our DFT code (100 atoms): 398 s on 16 vCPUs (AMD EPYC)."]}